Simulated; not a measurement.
{"material": "amorphous SiO₂/largely crystalline HfO₂ with an oxide layer of 75% Y and 25% Sc", "family": "dipole layers between amorphous silica and largely crystalline hafnia", "design": {"dopant": "Y", "codopant": "Sc", "share": 25}, "added_cations_1e14_per_cm2": {"Sc": 1.81, "Y": 5.44}, "method": "Learned potentials made this structure. NEP89 quenched the two films, and PET-MAD relaxed them, and then, with every mass set to 25 u, melted the middle of the stack at 5000 K, held it at 3200 K for 4.5 ps, cooled it to 1400 K in 9 ps and then to 100 K, and relaxed it. r²SCAN at 500 eV (PAW, Γ point, dipole correction) then relaxed it for up to 12 steps, towards 0.12 eV/Å. Atoms tagged 0 stayed where the potentials put them, and those tagged 2 moved as one body. The undoped stacks' and crystalline oxides' values were calculated beforehand in the DFT code, with the same PAW files. A threshold shift is the vacuum step of a blank, which is the same stack with a layer of HfO₂, less this stack's.", "check_against_measurements": "This method missed its check: for six elements, differences between mean shifts were 0.32 V off, where 0.25 was allowed and predicting no change gives 0.44. That supports a large change's direction, and not its size. The other quantities are unchecked. Measured with Sc alone, in other stacks: −0.05 V for a whole film of its oxide, with fixed charge taken out (Adachi et al., ECS Transactions 11(4), 157, 2007). Measured with Y alone, in other stacks: −0.14 V for 0.1 nm of its oxide, and −0.22 V for 0.7 nm (Zheng et al., IEEE Transactions on Electron Devices, 2022).", "limits": "There is no silicon channel, gate metal or fixed charge, and the layer was put at the interface by hand. The potentials have no explicit long-range electrostatics. PET-MAD's energies favour large dipoles more than r²SCAN's do, so it probably exaggerates differences between layers. The slab's free faces can set its gap. The melt's height is fixed by an assumed volume for each oxide, which the added thickness mostly repeats.", "note": "This is one small glass. Its step scatters from glass to glass by 0.6 to 1.2 V, depending on the layer, so only the mean of many is a prediction. A state's shares are as the DFT code divides it among the atoms, and another division would give other shares.", "zero_of_the_shifts": "The blank only adds HfO₂ to HfO₂, which should shift nothing, yet its vacuum step lies 0.26 ± 0.05 V from that of the stack with no layer, for an unknown cause. So the zero of these shifts is unsure by about that much, and those from the blank were mostly more negative than the measured ones.", "threshold_shift_of_all_cells_V": {"mean": -0.371, "standard_error": 0.071, "cells": 128, "mean_from_the_stack_with_no_layer": -0.106}, "r2SCAN": {"vacuum_step_hafnia_less_silica_eV": -0.277, "slab_gap_eV": 3.248, "highest_filled_state_shares": {"O": 0.95, "Si": 0.0, "Hf": 0.05, "Y": 0.0, "Sc": 0.0}, "lowest_empty_state_shares": {"O": 0.17, "Si": 0.02, "Hf": 0.0, "Y": 0.0, "Sc": 0.81}, "threshold_shift_V": -0.607, "largest_force_left_eV_per_angstrom": 0.096, "dopants": {"Sc": {"effective_coordination_number": 4.33, "oxygen_bond_angstrom": 2.064, "share_of_its_oxygens_on_Si": 0.78, "share_of_its_oxygens_on_Hf": 0.11}, "Y": {"effective_coordination_number": 5.39, "oxygen_bond_angstrom": 2.26, "share_of_its_oxygens_on_Si": 0.43, "share_of_its_oxygens_on_Hf": 0.61}}, "Si_O_Si_bridges": 40, "oxygens_on_one_Si": 16, "O_O_bonds": 0}, "structure_from_the_learned_potentials": {"cell_angstrom": [10.5, 10.5, 29.0], "elements": "O Si O O O O Si O O O Si O O Si O O Si Si Si O O Si O O O Si Si O Si O O O Si O O Si Si O O Si O Si O Si O O O O Si Si O O Si O O Si O O Si O O O O O O O Si O O O Si O O O Hf O O O O O Hf O O Hf O O Hf O O O Hf O O O Hf O O O Hf O Hf O O O O O O O O O O O Hf O O Hf Hf Hf O O Hf O O Hf Hf Hf Hf Hf Hf Hf O O O Hf Hf Hf O O O O O O Hf O Y Y O O Sc O O Y Y O O O O O O O Y Y O Sc", "tags": "01001000101100110111010010110011010010011000100000010010000101110110111111221222111211221221211221211122211212222211212222212122211111112111121211111111111111111111", "positions_angstrom": [[7.891, 5.193, 6.416], [10.342, 1.033, 14.27], [6.822, 0.282, 8.146], [1.609, 0.13, 8.097], [1.697, 2.135, 10.293], [0.536, 1.276, 5.975], [8.693, 3.921, 7.08], [8.406, 7.182, 8.118], [0.451, 9.942, 14.538], [0.491, 7.145, 8.01], [8.205, 3.927, 10.118], [7.849, 2.274, 9.932], [2.058, 3.404, 5.466], [9.74, 7.282, 9.056], [10.124, 6.49, 10.404], [7.038, 8.749, 9.924], [4.563, 2.6, 8.355], [0.853, 8.726, 15.58], [1.14, 6.691, 11.259], [7.254, 5.222, 10.426], [5.439, 8.671, 7.85], [10.022, 10.27, 10.07], [3.94, 5.146, 5.328], [1.858, 6.798, 5.737], [2.337, 6.981, 10.163], [4.308, 0.776, 6.026], [5.776, 5.547, 11.17], [0.331, 2.039, 15.426], [6.03, 9.64, 9.0], [7.02, 7.79, 5.943], [6.475, 9.544, 12.34], [3.933, 10.324, 12.544], [7.302, 1.797, 8.412], [9.627, 8.869, 9.42], [4.41, 7.724, 5.582], [0.564, 7.515, 6.414], [7.741, 9.048, 11.349], [9.622, 7.086, 5.786], [4.414, 2.258, 5.278], [2.815, 3.294, 10.524], [0.962, 10.19, 10.681], [1.221, 1.483, 8.899], [6.127, 2.892, 8.453], [3.434, 6.524, 6.064], [2.148, 9.214, 16.448], [3.928, 3.719, 7.4], [5.436, 10.142, 5.669], [4.317, 1.161, 7.618], [8.194, 6.815, 6.537], [3.628, 3.622, 5.812], [8.135, 2.38, 7.128], [2.549, 4.593, 9.589], [0.884, 2.815, 6.396], [3.536, 6.479, 7.674], [10.085, 1.114, 9.136], [1.424, 10.497, 6.475], [8.848, 4.271, 8.641], [2.868, 0.084, 5.738], [5.616, 8.594, 6.233], [8.861, 3.7, 11.623], [0.703, 9.109, 6.156], [8.44, 7.93, 12.197], [2.983, 3.463, 12.1], [5.144, 10.378, 10.156], [10.112, 3.799, 6.307], [4.12, 2.577, 9.881], [3.303, 6.007, 9.258], [1.507, 2.741, 7.912], [4.778, 5.901, 9.925], [8.696, 10.443, 11.15], [5.279, 0.11, 11.785], [0.93, 5.327, 12.099], [6.488, 0.785, 20.101], [3.05, 2.406, 14.576], [10.105, 0.578, 22.193], [8.358, 9.962, 21.906], [4.199, 8.439, 17.78], [6.606, 9.64, 23.718], [8.356, 7.238, 21.714], [8.353, 1.989, 21.707], [3.356, 7.297, 16.346], [4.574, 7.378, 14.836], [5.888, 6.843, 12.13], [4.855, 8.492, 23.295], [8.981, 3.439, 19.115], [10.132, 1.045, 19.966], [1.354, 8.494, 23.299], [1.354, 4.716, 21.909], [3.84, 3.134, 17.399], [4.854, 9.963, 21.903], [8.354, 3.24, 23.293], [6.334, 2.993, 18.708], [8.356, 4.713, 21.906], [1.603, 7.326, 15.061], [8.427, 5.256, 19.094], [3.106, 1.947, 23.662], [3.11, 7.198, 23.671], [6.942, 8.413, 18.319], [6.605, 5.827, 22.197], [3.015, 0.694, 20.005], [2.899, 9.994, 18.274], [1.212, 3.55, 18.204], [4.853, 4.715, 21.907], [6.602, 7.199, 23.666], [6.604, 1.948, 23.66], [3.04, 6.084, 19.959], [1.736, 6.401, 17.695], [4.851, 7.24, 21.711], [3.195, 3.272, 19.897], [4.853, 1.989, 21.706], [10.101, 1.946, 23.665], [1.354, 9.964, 21.906], [3.104, 0.578, 22.191], [1.352, 7.242, 21.716], [10.057, 8.052, 16.229], [8.219, 1.674, 19.42], [8.356, 8.492, 23.297], [6.208, 7.85, 13.833], [3.104, 9.64, 23.719], [1.351, 1.991, 21.709], [4.853, 3.24, 23.292], [10.106, 9.638, 23.722], [10.102, 7.196, 23.675], [1.283, 7.093, 19.623], [10.104, 5.83, 22.2], [1.386, 2.037, 19.572], [1.353, 3.242, 23.295], [6.607, 0.576, 22.191], [3.104, 5.83, 22.199], [6.422, 10.023, 17.364], [8.785, 1.124, 13.861], [4.742, 0.529, 17.987], [6.755, 5.724, 20.148], [0.372, 5.837, 16.03], [2.141, 2.539, 16.303], [4.851, 1.985, 19.513], [6.604, 4.388, 23.72], [7.925, 0.691, 17.703], [1.791, 1.082, 17.753], [10.086, 6.096, 20.005], [10.067, 5.094, 14.389], [10.104, 4.387, 23.722], [2.875, 4.635, 18.437], [3.103, 4.388, 23.722], [9.025, 5.865, 12.679], [5.792, 4.038, 16.786], [1.836, 4.483, 15.733], [1.07, 7.926, 12.256], [8.05, 1.789, 12.184], [0.704, 1.446, 12.956], [7.567, 6.623, 14.47], [5.43, 6.974, 19.106], [1.304, 3.639, 13.5], [1.547, 8.934, 19.23], [6.926, 5.759, 17.641], [6.694, 9.077, 15.598], [4.292, 5.768, 17.383], [6.0, 1.515, 12.218], [9.418, 5.763, 17.345], [5.507, 4.267, 12.058], [7.956, 7.337, 16.527], [1.808, 9.942, 12.522], [5.878, 3.364, 14.823], [4.767, 2.945, 13.339]]}, "structure_after_r2SCAN": {"cell_angstrom": [10.5, 10.5, 29.0], "elements": "O Si O O O O Si O O O Si O O Si O O Si Si Si O O Si O O O Si Si O Si O O O Si O O Si Si O O Si O Si O Si O O O O Si Si O O Si O O Si O O Si O O O O O O O Si O O O Si O O O Hf O O O O O Hf O O Hf O O Hf O O O Hf O O O Hf O O O Hf O Hf O O O O O O O O O O O Hf O O Hf Hf Hf O O Hf O O Hf Hf Hf Hf Hf Hf Hf O O O Hf Hf Hf O O O O O O Hf O Y Y O O Sc O O Y Y O O O O O O O Y Y O Sc", "tags": "01001000101100110111010010110011010010011000100000010010000101110110111111221222111211221221211221211122211212222211212222212122211111112111121211111111111111111111", "positions_angstrom": [[7.891, 5.193, 6.416], [10.296, 0.938, 14.215], [6.822, 0.282, 8.146], [1.609, 0.13, 8.097], [1.65, 2.187, 10.289], [0.536, 1.276, 5.975], [8.693, 3.921, 7.08], [8.406, 7.182, 8.118], [0.478, 9.872, 14.439], [0.491, 7.145, 8.01], [8.237, 3.894, 10.117], [7.858, 2.258, 9.924], [2.058, 3.404, 5.466], [9.74, 7.282, 9.056], [10.149, 6.499, 10.394], [7.068, 8.772, 9.901], [4.563, 2.6, 8.355], [0.938, 8.598, 15.4], [1.17, 6.73, 11.248], [7.305, 5.195, 10.43], [5.439, 8.671, 7.85], [10.041, 10.28, 10.044], [3.94, 5.146, 5.328], [1.858, 6.798, 5.737], [2.389, 6.99, 10.168], [4.308, 0.776, 6.026], [5.8, 5.516, 11.112], [0.343, 1.962, 15.321], [6.03, 9.64, 9.0], [7.02, 7.79, 5.943], [6.49, 9.529, 12.294], [3.961, 10.362, 12.526], [7.302, 1.797, 8.412], [9.638, 8.869, 9.418], [4.41, 7.724, 5.582], [0.564, 7.515, 6.414], [7.773, 9.054, 11.324], [9.622, 7.086, 5.786], [4.414, 2.258, 5.278], [2.795, 3.323, 10.485], [1.018, 10.229, 10.576], [1.221, 1.483, 8.899], [6.127, 2.892, 8.453], [3.434, 6.524, 6.064], [2.261, 9.08, 16.227], [3.928, 3.719, 7.4], [5.436, 10.142, 5.669], [4.317, 1.161, 7.618], [8.194, 6.815, 6.537], [3.628, 3.622, 5.812], [8.135, 2.38, 7.128], [2.534, 4.608, 9.539], [0.884, 2.815, 6.396], [3.536, 6.479, 7.674], [10.074, 1.119, 9.101], [1.424, 10.497, 6.475], [8.848, 4.271, 8.641], [2.868, 0.084, 5.738], [5.616, 8.594, 6.233], [8.932, 3.666, 11.598], [0.703, 9.109, 6.156], [8.45, 7.939, 12.19], [2.971, 3.515, 12.049], [5.102, 10.34, 10.129], [10.112, 3.799, 6.307], [4.084, 2.56, 9.866], [3.322, 6.006, 9.244], [1.507, 2.741, 7.912], [4.812, 5.846, 9.852], [8.733, 10.442, 11.14], [5.302, 0.086, 11.744], [0.955, 5.378, 12.09], [6.617, 0.583, 19.834], [3.034, 2.182, 14.346], [10.239, 0.393, 21.95], [8.491, 9.777, 21.663], [4.313, 8.283, 17.578], [6.739, 9.455, 23.474], [8.49, 7.053, 21.47], [8.486, 1.804, 21.463], [3.445, 7.148, 16.157], [4.662, 7.275, 14.662], [5.926, 6.832, 12.02], [4.988, 8.308, 23.052], [9.102, 3.27, 18.865], [10.266, 0.866, 19.726], [1.487, 8.309, 23.055], [1.487, 4.531, 21.665], [3.94, 3.007, 17.121], [4.988, 9.778, 21.66], [8.488, 3.055, 23.049], [6.441, 2.822, 18.478], [8.489, 4.528, 21.663], [1.672, 7.197, 14.864], [8.555, 5.09, 18.911], [3.239, 1.762, 23.419], [3.243, 7.014, 23.428], [7.057, 8.261, 18.17], [6.738, 5.642, 21.954], [3.144, 0.524, 19.771], [3.018, 9.841, 18.046], [1.336, 3.407, 17.996], [4.986, 4.53, 21.664], [6.735, 7.014, 23.422], [6.737, 1.763, 23.417], [3.176, 5.933, 19.73], [1.856, 6.228, 17.479], [4.984, 7.055, 21.468], [3.334, 3.104, 19.66], [4.986, 1.804, 21.463], [10.234, 1.761, 23.422], [1.488, 9.779, 21.662], [3.238, 0.393, 21.948], [1.485, 7.057, 21.473], [10.162, 7.918, 16.08], [8.367, 1.501, 19.198], [8.49, 8.307, 23.054], [6.308, 7.799, 13.739], [3.237, 9.455, 23.475], [1.484, 1.806, 21.465], [4.987, 3.055, 23.049], [10.24, 9.454, 23.478], [10.235, 7.012, 23.431], [1.412, 6.938, 19.402], [10.238, 5.645, 21.957], [1.502, 1.871, 19.342], [1.486, 3.057, 23.051], [6.74, 0.392, 21.947], [3.237, 5.645, 21.956], [6.55, 9.888, 17.239], [8.72, 1.008, 13.879], [4.846, 0.393, 17.744], [6.857, 5.532, 19.918], [0.464, 5.718, 15.863], [2.223, 2.398, 16.102], [4.979, 1.809, 19.296], [6.737, 4.203, 23.477], [8.095, 0.518, 17.483], [1.906, 0.93, 17.53], [10.238, 5.904, 19.785], [10.055, 4.95, 14.288], [10.237, 4.202, 23.479], [3.006, 4.472, 18.225], [3.236, 4.203, 23.479], [9.053, 5.832, 12.612], [5.921, 3.899, 16.58], [1.896, 4.34, 15.492], [1.076, 8.002, 12.192], [8.085, 1.771, 12.204], [0.546, 1.388, 12.839], [7.634, 6.514, 14.344], [5.527, 6.809, 18.919], [1.237, 3.558, 13.38], [1.669, 8.773, 18.997], [7.043, 5.604, 17.443], [6.802, 8.96, 15.471], [4.407, 5.619, 17.156], [6.048, 1.486, 12.103], [9.532, 5.64, 17.188], [5.507, 4.227, 11.971], [8.064, 7.204, 16.404], [1.837, 10.008, 12.448], [5.95, 3.184, 14.626], [4.75, 2.852, 13.205]]}, "run_times": ["melt and quench of 2 cells with the learned potential PET-MAD, 64 runs (164 atoms): 2,374 to 6,176 s each on 4 vCPUs (AMD EPYC, Intel Xeon).", "r²SCAN relaxation, 128 runs (164 atoms): 116 to 1,543 s each on 16 vCPUs (AMD EPYC, Intel Xeon).", "HSE06 single point, 4 runs (164 atoms): 417 to 856 s each on 16 vCPUs (AMD EPYC, Intel Xeon)."]}